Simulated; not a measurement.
{"material": "amorphous SiO₂/largely crystalline HfO₂ with an oxide layer of 75% Yb and 25% In", "family": "dipole layers between amorphous silica and largely crystalline hafnia", "design": {"dopant": "Yb", "codopant": "In", "share": 25}, "added_cations_1e14_per_cm2": {"In": 1.81, "Yb": 5.44}, "method": "Learned potentials made this structure. NEP89 quenched the two films, and PET-MAD relaxed them, and then, with every mass set to 25 u, melted the middle of the stack at 5000 K, held it at 3200 K for 4.5 ps, cooled it to 1400 K in 9 ps and then to 100 K, and relaxed it. r²SCAN in VASP at 420 eV (PAW, Γ point, dipole correction) then relaxed it for up to 12 steps, towards 0.12 eV/Å. Atoms tagged 0 stayed where the potentials put them, and those tagged 2 moved as one body. A threshold shift is the vacuum step of a blank, which is the same stack with a layer of HfO₂, less this stack's. The learned potential is poor for open 4f shells, so it melted Lu in place of Yb, and only the DFT relaxation tells the two apart. There Yb is trivalent, with its 4f electrons held in the core, so their levels are left out of the gap. Our DFT code has no PAW file of Eu, Gd or Yb with 4f in the core, so VASP calculated these cells. The undoped ones are our DFT code's.", "check_against_measurements": "This method missed its check: for six elements, differences between mean shifts were 0.32 V off, where 0.25 was allowed and predicting no change gives 0.44. That supports a large change's direction, and not its size. The other quantities are unchecked. No measured shift was compared for In. No measured shift was compared for Yb.", "limits": "There is no silicon channel, gate metal or fixed charge, and the layer was put at the interface by hand. The potentials have no explicit long-range electrostatics. PET-MAD's energies favour large dipoles more than r²SCAN's do, so it probably exaggerates differences between layers. The slab's free faces can set its gap. The melt's height is fixed by an assumed volume for each oxide, which the added thickness mostly repeats.", "note": "This is one small glass. Its step scatters from glass to glass by 0.6 to 1.2 V, depending on the layer, so only the mean of many is a prediction. A state's shares are of its weight inside VASP's PAW spheres, and another division would give other shares.", "zero_of_the_shifts": "The blank only adds HfO₂ to HfO₂, which should shift nothing, yet its vacuum step lies 0.26 ± 0.05 V from that of the stack with no layer, for an unknown cause. So the zero of these shifts is unsure by about that much, and those from the blank were mostly more negative than the measured ones. This layer's mean shift is negative from the blank and positive from the stack with no layer, so the calculation doesn't show which way it moves a threshold.", "threshold_shift_of_all_cells_V": {"mean": -0.165, "standard_error": 0.072, "cells": 125, "mean_from_the_stack_with_no_layer": 0.103}, "r2SCAN": {"vacuum_step_hafnia_less_silica_eV": -0.677, "slab_gap_eV": 3.066, "highest_filled_state_shares": {"O": 0.94, "Si": 0.0, "Hf": 0.06, "In": 0.0, "Yb": 0.0}, "lowest_empty_state_shares": {"O": 0.38, "Si": 0.04, "Hf": 0.01, "In": 0.49, "Yb": 0.08}, "threshold_shift_V": -0.784, "largest_force_left_eV_per_angstrom": 0.065, "dopants": {"In": {"effective_coordination_number": 4.45, "oxygen_bond_angstrom": 2.165, "share_of_its_oxygens_on_Si": 0.78, "share_of_its_oxygens_on_Hf": 0.11}, "Yb": {"effective_coordination_number": 5.24, "oxygen_bond_angstrom": 2.207, "share_of_its_oxygens_on_Si": 0.5, "share_of_its_oxygens_on_Hf": 0.42}}, "Si_O_Si_bridges": 42, "oxygens_on_one_Si": 12, "O_O_bonds": 0}, "structure_from_the_learned_potentials": {"cell_angstrom": [10.5, 10.5, 29.0], "elements": "O Si O O O O O O O O O O O Si Si Si O O Si Si O O O O Si Si O Si Si O Si O Si O O O O Si O Si Si O O O Si O O O O O Si O O O O O O O Si O Si O Si O O Si Si Si Si O O O Hf O O Hf Hf O O O O O O O O O O O O Hf O O O Hf O Hf O O O O O O Hf O Hf O O Hf Hf Hf O O Hf O O O Hf Hf O O O O Hf O Hf Hf O Hf O Hf O Hf O O Hf Hf O O O Hf O O O Hf In O O Yb O O Yb O Yb O O Yb In O Yb O Yb O O O", "tags": "01100111000100001100110111110001100100111000001010010110000111100011001111121122222111212221111211212221112211212222112211212122112221122211121211111111111111111111", "positions_angstrom": [[9.02, 7.674, 6.002], [8.95, 8.786, 11.959], [4.889, 10.325, 11.098], [6.569, 7.898, 8.612], [5.704, 0.952, 7.653], [9.617, 10.245, 11.739], [5.088, 7.724, 12.379], [9.026, 1.495, 13.717], [7.184, 9.766, 6.064], [5.627, 4.313, 5.436], [6.888, 3.154, 7.32], [8.288, 4.239, 12.091], [9.786, 10.264, 5.961], [10.114, 6.482, 6.34], [3.222, 9.884, 6.282], [6.782, 3.162, 5.692], [0.434, 6.261, 15.595], [5.459, 1.288, 19.581], [4.653, 4.762, 6.701], [9.652, 3.538, 5.976], [3.676, 8.042, 10.33], [3.114, 9.49, 12.673], [3.261, 10.345, 7.834], [5.671, 2.216, 9.739], [5.484, 6.125, 11.972], [2.197, 7.907, 9.638], [1.666, 9.419, 9.59], [7.728, 4.769, 13.532], [9.175, 4.836, 8.598], [6.327, 1.685, 5.202], [5.993, 0.391, 6.13], [6.966, 10.338, 9.575], [4.174, 8.914, 11.598], [0.166, 2.249, 5.835], [3.303, 5.57, 6.277], [6.706, 5.997, 13.078], [5.41, 5.811, 7.667], [2.508, 6.942, 6.694], [2.574, 1.363, 10.076], [4.037, 3.71, 13.461], [7.652, 8.947, 9.232], [2.224, 7.022, 8.286], [3.272, 8.268, 6.202], [9.987, 6.098, 7.932], [8.67, 9.215, 6.492], [1.891, 0.118, 5.661], [8.301, 8.289, 10.564], [4.352, 3.371, 7.538], [7.02, 1.216, 11.756], [10.084, 5.055, 5.53], [0.534, 0.724, 6.364], [9.877, 4.463, 9.963], [1.067, 7.062, 5.982], [2.453, 3.527, 13.236], [5.773, 6.066, 10.394], [8.748, 9.251, 8.114], [8.274, 3.358, 5.12], [9.363, 3.619, 7.56], [5.638, 2.512, 8.127], [1.846, 6.723, 13.304], [6.128, 0.816, 10.524], [4.396, 4.102, 14.988], [9.751, 3.992, 11.467], [4.597, 10.316, 5.562], [0.81, 0.624, 7.994], [6.348, 6.304, 8.867], [9.998, 1.151, 12.479], [0.819, 6.62, 12.078], [2.168, 0.381, 8.883], [7.698, 5.417, 8.862], [7.994, 8.646, 13.231], [1.314, 6.954, 10.612], [7.752, 10.23, 16.723], [7.846, 8.222, 15.898], [7.112, 8.908, 20.234], [1.987, 0.876, 23.447], [2.126, 8.804, 19.203], [8.639, 8.695, 18.052], [3.736, 7.275, 23.878], [3.736, 10.082, 23.819], [7.234, 10.084, 23.827], [7.237, 2.025, 23.878], [3.736, 4.832, 23.824], [9.2, 0.973, 16.222], [7.167, 3.623, 20.166], [3.053, 6.461, 15.875], [8.976, 4.879, 21.871], [3.777, 4.112, 20.205], [8.985, 7.6, 22.063], [8.985, 0.878, 23.449], [5.484, 10.127, 21.866], [6.449, 10.252, 14.981], [7.589, 6.018, 19.119], [5.302, 9.874, 19.652], [0.389, 9.194, 14.834], [1.986, 6.127, 23.451], [8.48, 3.454, 17.842], [5.537, 3.936, 17.998], [8.975, 10.128, 21.865], [3.613, 10.1, 18.261], [7.234, 4.834, 23.832], [5.485, 4.878, 21.87], [5.487, 0.877, 23.451], [2.767, 0.322, 15.56], [5.582, 5.018, 19.721], [3.819, 8.7, 20.305], [3.736, 2.023, 23.877], [0.237, 3.463, 22.351], [9.057, 4.585, 19.398], [1.494, 6.406, 17.259], [1.984, 4.874, 21.869], [0.298, 9.119, 20.064], [3.738, 8.712, 22.348], [1.987, 2.348, 22.06], [5.486, 7.6, 22.066], [1.983, 10.123, 21.864], [6.908, 7.341, 17.721], [8.877, 9.714, 19.706], [0.234, 10.082, 23.817], [0.237, 7.275, 23.877], [8.108, 0.722, 18.705], [2.07, 6.798, 19.376], [0.237, 8.712, 22.347], [6.177, 1.282, 16.834], [7.236, 3.468, 22.354], [6.717, 2.311, 18.498], [7.238, 7.276, 23.88], [3.737, 3.464, 22.351], [0.276, 3.683, 20.222], [4.481, 10.39, 16.448], [0.238, 2.023, 23.876], [8.985, 6.129, 23.454], [5.488, 2.35, 22.065], [5.098, 6.514, 18.483], [4.473, 5.256, 16.635], [5.487, 6.128, 23.455], [8.986, 2.352, 22.063], [0.235, 4.833, 23.822], [1.66, 8.395, 17.307], [1.932, 4.807, 19.722], [4.412, 8.722, 15.405], [1.986, 7.597, 22.062], [6.092, 6.408, 16.094], [7.236, 8.717, 22.351], [1.212, 4.738, 14.358], [4.515, 4.916, 12.41], [7.156, 3.494, 14.363], [6.226, 8.09, 14.489], [0.462, 3.091, 15.357], [0.047, 5.488, 18.434], [2.391, 8.401, 14.772], [2.684, 4.767, 17.786], [6.743, 1.483, 13.725], [10.053, 7.607, 12.403], [6.029, 9.233, 17.75], [0.704, 0.81, 15.206], [2.886, 1.162, 12.133], [8.866, 5.356, 14.483], [8.954, 3.123, 15.772], [4.588, 2.194, 13.038], [9.512, 7.605, 14.706], [1.024, 0.974, 13.065], [0.279, 5.041, 12.252], [10.137, 2.439, 11.492]]}, "structure_after_r2SCAN": {"cell_angstrom": [10.5, 10.5, 29.0], "elements": "O Si O O O O O O O O O O O Si Si Si O O Si Si O O O O Si Si O Si Si O Si O Si O O O O Si O Si Si O O O Si O O O O O Si O O O O O O O Si O Si O Si O O Si Si Si Si O O O Hf O O Hf Hf O O O O O O O O O O O O Hf O O O Hf O Hf O O O O O O Hf O Hf O O Hf Hf Hf O O Hf O O O Hf Hf O O O O Hf O Hf Hf O Hf O Hf O Hf O O Hf Hf O O O Hf O O O Hf In O O Yb O O Yb O Yb O O Yb In O Yb O Yb O O O", "tags": "01100111000100001100110111110001100100111000001010010110000111100011001111121122222111212221111211212221112211212222112211212122112221122211121211111111111111111111", "positions_angstrom": [[9.02, 7.674, 6.002], [8.958, 8.868, 11.938], [4.9, 10.372, 11.082], [6.569, 7.898, 8.612], [5.704, 0.952, 7.653], [9.646, 10.314, 11.686], [5.088, 7.816, 12.363], [9.07, 1.559, 13.686], [7.184, 9.766, 6.064], [5.627, 4.313, 5.436], [6.888, 3.154, 7.32], [8.337, 4.371, 12.119], [9.786, 10.264, 5.961], [10.114, 6.482, 6.34], [3.222, 9.884, 6.282], [6.782, 3.162, 5.692], [0.439, 6.51, 15.605], [5.478, 1.664, 19.486], [4.653, 4.762, 6.701], [9.652, 3.538, 5.976], [3.661, 8.084, 10.326], [3.116, 9.579, 12.658], [3.261, 10.345, 7.834], [5.686, 2.237, 9.732], [5.49, 6.218, 11.968], [2.184, 7.921, 9.632], [1.645, 9.426, 9.569], [7.768, 4.944, 13.539], [9.175, 4.836, 8.598], [6.327, 1.685, 5.202], [5.993, 0.391, 6.13], [6.974, 10.356, 9.576], [4.16, 8.982, 11.576], [0.166, 2.249, 5.835], [3.303, 5.57, 6.277], [6.716, 6.126, 13.064], [5.41, 5.811, 7.667], [2.508, 6.942, 6.694], [2.594, 1.355, 10.076], [4.069, 3.825, 13.483], [7.644, 8.959, 9.229], [2.224, 7.022, 8.286], [3.272, 8.268, 6.202], [9.987, 6.098, 7.932], [8.67, 9.215, 6.492], [1.891, 0.118, 5.661], [8.302, 8.32, 10.565], [4.352, 3.371, 7.538], [7.026, 1.259, 11.758], [10.084, 5.055, 5.53], [0.534, 0.724, 6.364], [9.891, 4.522, 9.965], [1.067, 7.062, 5.982], [2.484, 3.652, 13.274], [5.776, 6.108, 10.393], [8.748, 9.251, 8.114], [8.274, 3.358, 5.12], [9.363, 3.619, 7.56], [5.638, 2.512, 8.127], [1.864, 6.867, 13.288], [6.147, 0.845, 10.524], [4.432, 4.271, 15.001], [9.789, 4.083, 11.483], [4.597, 10.316, 5.562], [0.81, 0.624, 7.994], [6.348, 6.304, 8.867], [10.022, 1.22, 12.433], [0.813, 6.699, 12.088], [2.168, 0.381, 8.883], [7.698, 5.417, 8.862], [7.994, 8.783, 13.214], [1.288, 6.996, 10.606], [7.767, 10.506, 16.707], [7.841, 8.468, 15.882], [7.136, 9.305, 20.178], [2.023, 1.302, 23.366], [2.185, 9.137, 19.112], [8.638, 9.019, 18.02], [3.772, 7.701, 23.798], [3.772, 10.508, 23.738], [7.271, 10.51, 23.746], [7.274, 2.451, 23.797], [3.773, 5.259, 23.744], [9.231, 1.235, 16.217], [7.2, 3.983, 20.101], [3.036, 6.618, 15.758], [9.013, 5.305, 21.79], [3.812, 4.467, 20.153], [9.022, 8.027, 21.982], [9.022, 1.305, 23.368], [5.521, 10.553, 21.785], [6.42, 10.451, 14.969], [7.61, 6.347, 19.032], [5.336, 10.258, 19.585], [0.395, 9.397, 14.784], [2.023, 6.553, 23.371], [8.538, 3.775, 17.827], [5.562, 4.243, 17.943], [9.012, 10.554, 21.784], [3.664, 10.434, 18.162], [7.27, 5.261, 23.752], [5.522, 5.305, 21.789], [5.524, 1.304, 23.37], [2.805, 0.552, 15.438], [5.617, 5.343, 19.658], [3.849, 9.099, 20.231], [3.772, 2.449, 23.796], [0.273, 3.89, 22.27], [9.09, 4.945, 19.362], [1.541, 6.701, 17.227], [2.02, 5.301, 21.788], [0.354, 9.483, 19.963], [3.774, 9.139, 22.267], [2.023, 2.774, 21.979], [5.523, 8.026, 21.985], [2.02, 10.55, 21.783], [6.898, 7.649, 17.665], [8.918, 10.055, 19.65], [0.27, 10.509, 23.736], [0.274, 7.701, 23.796], [8.121, 1.041, 18.66], [2.116, 7.141, 19.306], [0.273, 9.138, 22.266], [6.267, 1.593, 16.757], [7.273, 3.894, 22.273], [6.762, 2.636, 18.424], [7.274, 7.703, 23.799], [3.773, 3.89, 22.27], [0.305, 4.062, 20.168], [4.514, 10.638, 16.341], [0.274, 2.45, 23.795], [9.021, 6.555, 23.374], [5.525, 2.777, 21.984], [5.111, 6.819, 18.419], [4.501, 5.491, 16.595], [5.524, 6.554, 23.374], [9.023, 2.778, 21.982], [0.272, 5.259, 23.741], [1.777, 8.68, 17.204], [1.971, 5.159, 19.68], [4.41, 8.927, 15.393], [2.023, 8.024, 21.981], [6.075, 6.667, 16.042], [7.272, 9.144, 22.27], [1.376, 4.966, 14.453], [4.528, 5.016, 12.417], [7.218, 3.658, 14.37], [6.22, 8.282, 14.463], [0.507, 3.309, 15.355], [0.074, 5.851, 18.404], [2.404, 8.608, 14.734], [2.719, 5.072, 17.758], [6.824, 1.645, 13.723], [10.053, 7.7, 12.414], [6.051, 9.542, 17.704], [0.701, 1.006, 15.164], [2.928, 1.268, 12.155], [8.865, 5.581, 14.503], [9.009, 3.391, 15.791], [4.638, 2.319, 13.063], [9.513, 7.814, 14.716], [1.049, 1.085, 13.025], [0.317, 5.122, 12.267], [10.127, 2.519, 11.461]]}, "run_times": ["melt and quench of 2 cells with the learned potential PET-MAD, 64 runs (164 atoms): 4,088 to 6,541 s each on 4 vCPUs (AMD EPYC).", "r²SCAN relaxation in VASP, 127 runs (164 atoms): 902 to 9,894 s each on 16 vCPUs (AMD EPYC, Intel Xeon).", "HSE06 single point in VASP, 4 runs (164 atoms): 1,234 to 2,274 s each on 16 vCPUs (AMD EPYC).", "r²SCAN relaxation in VASP, with no result as it passed its time limit: 24,004 s on 16 vCPUs (AMD EPYC)."]}